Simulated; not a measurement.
{"formula": "C8H12Ag2FeN4O2S2", "space_group": "P2_1/c", "property": "spin–orbit splittings at the band edges", "method": {"name": "r²SCAN with spin–orbit coupling", "program": "dft", "known_error": "In our tests on 11 semiconductors with no atom heavier than tellurium, r²SCAN's split-off energies were typically 5% under the measured ones (in Carrier and Wei, arXiv:cond-mat/0403409), while its gaps are usually too narrow, and its spin splittings have had only one test against measurement (Sakano et al., arXiv:1205.3005)."}, "notes": ["The bands, and so the gap, were made self-consistent with spin–orbit coupling, with no atom moved.", "The crystal has an inversion, which with time reversal keeps every level twofold, so no band's spins are split.", "Coordinates of k are in the reciprocal axes of the conventional cell.", "The remaining notes are on the crystal's structure and ground state.", "r²SCAN+rVV10 puts Cu's and Ag's filled d levels too high, so such a compound's gap is typically 0.6 to 1.1 eV too narrow, and can close."], "caution": "The crystal's structure or ground state is in some doubt; see the notes after the results.", "values": {"r²SCAN_gap_without_the_coupling_eV": 1.83, "r²SCAN_gap_with_the_coupling_eV": 1.81, "valence_top_at": "near k = (0.25, 0, −0.5)", "conduction_bottom_at": "zone-boundary point k = (0.5, 0, 0)", "valence_spin_splitting_meV": 0, "valence_spin_splitting_coefficient_α_eV_Å": 0, "conduction_spin_splitting_meV": 0, "conduction_spin_splitting_coefficient_α_eV_Å": 0}, "structure": {"cell": {"a": 8.083, "b": 13.814, "c": 7.215, "beta": 117.41}, "sites": [["Ag", "4e", 0.4624, 0.228, 0.8435], ["Fe", "2a", 0, 0, 0], ["C", "4e", 0.0739, 0.6681, 0.0693], ["C", "4e", 0.2717, 0.1639, 0.2265], ["C", "4e", 0.3198, 0.5222, 0.1221], ["C", "4e", 0.3348, 0.6259, 0.5719], ["O", "4e", 0.0124, 0.5495, 0.7673], ["N", "4e", 0.1657, 0.102, 0.1438], ["N", "4e", 0.2078, 0.5762, 0.5364], ["H", "4e", 0.0266, 0.2194, 0.5386], ["H", "4e", 0.0092, 0.6148, 0.1265], ["H", "4e", 0.1835, 0.7073, 0.1987], ["H", "4e", 0.2346, 0.0168, 0.6786], ["H", "4e", 0.3758, 0.0259, 0.5452], ["H", "4e", 0.4331, 0.5608, 0.249], ["S", "4e", 0.1767, 0.6085, 0.9296]], "relaxed_in": "r²SCAN+rVV10", "starting_structure": "a measured one from the Crystallography Open Database"}, "ground_state": {"method": "r²SCAN+rVV10", "program": "dft", "energy_above_hull_meV_per_atom": 355, "magnetic_order": "none"}, "notes_on_the_results": {"notes": ["Without the coupling, neither edge is a threefold level that lies clear of the other bands, so no split-off energy is given.", "The remaining notes are on the crystal's structure and ground state.", "Its volume ends 13% smaller than in the measured structure from which it began. The calculation leaves out thermal and zero-point expansion.", "An atom of Fe has a shortest bond of 1.89 Å, against 2.10 in the starting structure. So it may have ended in a lower spin state than the real crystal's, and then the structure, moments and gap aren't the real one's."]}, "run_times": {"this_property": ["r²SCAN single point, 2 runs (62 atoms): 11 s (18 k-points) and 19 s (60 k-points) on 16 vCPUs (AMD EPYC).", "r²SCAN single point with band energies, 2 runs (62 atoms, 18 k-points): 29 s (bands at 36 k-points) and 48 s (bands at 82 k-points) on 16 vCPUs (AMD EPYC).", "r²SCAN+SOC single point with band energies (62 atoms, 18 k-points, with a search for the band edges over many further k-points): 49 s on 16 vCPUs (AMD EPYC).", "Together these used 42 vCPU-minutes."]}}